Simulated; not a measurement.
{"formula": "Mg3Pd20Si6", "space_group": "Fm-3m", "property": "optical response and colour of a metal", "method": {"name": "r²SCAN", "program": "dft", "known_error": "In our tests on 21 metals, its reflectance near 633 nm missed the measured one by 4 percentage points in the median, but by 19 to 28 in copper, TiN and AuAl₂, and in an earlier test by 38 in VN."}, "notes": ["The spectrum is that of independent particles, without local fields or spin–orbit coupling. The free electrons' damping isn't calculated, but taken as 0.1 eV. The transitions between bands are smeared by 0.1 eV, and their lifetimes, which would smooth peaks and dips, are left out.", "A reflectance is a flat surface's at normal incidence, and the colour is that of its mirror reflection in daylight. They and ε are means over polarisations. The film is free-standing and has that mean ε, and the sunlight is AM1.5G. The sphere is far smaller than the wavelength, and a value for a range is a mean over photon energy.", "The lowest plasmon is taken as the first energy at which ε₁ rises through zero with an ε₂ under 2, or under 5 if that zero is sharp. The strongest peak of energy loss can lie far higher. Over 8 eV ε₁ often grazes zero, so the plasmon can be many eV wide, and another zero could have counted. Its energy hasn't been tested against measurement."], "structure": {"cell": {"a": 12.059}, "sites": [["Mg", "4a", 0, 0, 0], ["Mg", "8c", 0.25, 0.25, 0.25], ["Pd", "32f", 0.3804, 0.3804, 0.3804], ["Pd", "48h", 0, 0.1707, 0.1707], ["Si", "24e", 0.2708, 0, 0]], "relaxed_in": "r²SCAN", "starting_structure": "a guess, made by putting other elements into another crystal's structure, and relaxing or resizing it with learned potentials"}, "values": {"unscreened_plasma_energy_of_free_electrons_eV": 3.2, "lowest_plasmon_eV": 16.91, "interband_onset_eV": null, "reflectance_percent": {"450 nm": 50, "550 nm": 54, "633 nm": 63, "650 nm": 64}, "permittivity_at_633_nm": {"ε1": -8.4, "ε2": 15}, "interband_ε2": {"0.5 eV": 84, "0.75 eV": 49, "1 eV": 46, "1.25 eV": 38, "1.5 eV": 25, "2 eV": 14, "3 eV": 9.0, "5 eV": 5.9}, "plasmonic_quality_−ε1/ε2_at_633_nm": 0.58, "colour_CIELAB": {"L*": 79, "a*": 5, "b*": 6, "C*": 8}, "sunlight_absorbed_by_an_opaque_piece_percent": 37, "daylight_through_a_10_nm_film_percent": 34, "absorption_of_a_small_sphere_in_water_um2_per_um3": {"400 to 700 nm": 23, "700 to 1350 nm": 4.5}, "mean_interband_ε2_from_800_to_2500_nm": 46}, "ground_state": {"method": "r²SCAN", "program": "dft", "energy_above_hull_meV_per_atom": 6, "magnetic_order": "none"}, "notes_on_the_results": {"notes": ["The mean ε₁ first rises through zero at 5.62 eV, but with an ε₂ of 4.4 that is too damped to count as a plasmon. With such a loss a zero counts only if its width is under a fifth of its energy, and this one's width is more than that energy. The lowest zero that is sharp, or has little loss, is the plasmon at 16.91 eV.", "The mean ε₂ of the transitions between bands is already over 1 at 0.3 eV, the lowest energy that is looked at, so no onset is given. A clear window, in which it stays under 1 just above the plasmon, is looked for only where the plasmon lies under 5 eV.", "The absorption of a small sphere of it in water has no strong, clear peak between 0.5 and 5 eV, but rises to 78 μm² per μm³ by 5 eV. The sphere's plasmon needs ε₁ near −3.5 and a small ε₂."]}, "run_times": {"this_property": ["r²SCAN single point with independent-particle optics (29 atoms, 5×5×5 k-mesh, 442 bands, k·p interpolation between the k-points): 5.8 min on 4 vCPUs (Intel Xeon)."]}}